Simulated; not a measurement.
{"formula": "CaGa3", "space_group": "P6_3/mmc", "property": "optical response and colour of a metal", "method": {"name": "r²SCAN", "program": "dft", "known_error": "In our tests on 21 metals, its reflectance near 633 nm missed the measured one by 4 percentage points in the median, but by 19 to 28 in copper, TiN and AuAl₂, and in an earlier test by 38 in VN."}, "notes": ["The spectrum is that of independent particles, without local fields or spin–orbit coupling. The free electrons' damping isn't calculated, but taken as 0.1 eV. The transitions between bands are smeared by 0.1 eV, and their lifetimes, which would smooth peaks and dips, are left out.", "A reflectance is a flat surface's at normal incidence, and the colour is that of its mirror reflection in daylight. They and ε are means over polarisations. The film is free-standing and has that mean ε, and the sunlight is AM1.5G. The sphere is far smaller than the wavelength, and a value for a range is a mean over photon energy.", "The lowest plasmon is taken as the first energy at which ε₁ rises through zero with an ε₂ under 2, or under 5 if that zero is sharp. The strongest peak of energy loss can lie far higher. Over 8 eV ε₁ often grazes zero, so the plasmon can be many eV wide, and another zero could have counted. Its energy hasn't been tested against measurement."], "structure": {"cell": {"a": 6.552, "c": 4.435}, "sites": [["Ca", "2c", "1/3", "2/3", 0.25], ["Ga", "6h", 0.8577, 0.7154, 0.25]], "relaxed_in": "r²SCAN", "starting_structure": "a calculated one from the Alexandria database"}, "values": {"unscreened_plasma_energy_of_free_electrons_eV": 5.86, "least_unscreened_plasma_energy_over_polarisations_eV": 4.87, "polarisation_of_plasmon_and_onset": "along c", "lowest_plasmon_eV": 13.14, "interband_onset_eV": null, "reflectance_percent": {"450 nm": 66, "550 nm": 69, "633 nm": 70, "650 nm": 69}, "permittivity_at_633_nm": {"ε1": -15, "ε2": 29}, "interband_ε2": {"0.5 eV": 77, "0.75 eV": 45, "1 eV": 37, "1.25 eV": 31, "1.5 eV": 31, "2 eV": 27, "3 eV": 12, "5 eV": 6.1}, "plasmonic_quality_−ε1/ε2_at_633_nm": 0.5, "colour_CIELAB": {"L*": 87, "a*": 0, "b*": 3, "C*": 3}, "sunlight_absorbed_by_an_opaque_piece_percent": 31, "daylight_through_a_10_nm_film_percent": 19, "width_of_hyperbolic_range_eV": 0.0, "absorption_of_a_small_sphere_in_water_um2_per_um3": {"400 to 700 nm": 13, "700 to 1350 nm": 4.3}, "mean_interband_ε2_from_800_to_2500_nm": 41}, "ground_state": {"method": "r²SCAN", "program": "dft", "energy_above_hull_meV_per_atom": 110, "magnetic_order": "none"}, "notes_on_the_results": {"notes": ["The free electrons' plasma energy is 5.86 eV (4.9 across c and 7.5 along c). The plasmon is given for light polarised along c, where the crystal conducts best. With the transitions between bands, the lowest plasmon lies at 13.14 eV, where that polarisation's ε₁ rises through zero and ε₂, with the free electrons' part, is 0.11.", "For light polarised along c, the ε₂ of the transitions between bands is already over 1 at 0.3 eV, the lowest energy that is looked at, so no onset is given. A clear window, in which it stays under 1 just above the plasmon, is looked for only where the plasmon lies under 5 eV.", "At 633 nm, by axis, ε is −5.6 + 32i across c and −32 + 23i along c. Depending on the polarisation, it reflects 64% across c and 83% along c, a contrast of 19 points.", "The absorption of a small sphere of it in water has no strong, clear peak between 0.5 and 5 eV, but rises to 80 μm² per μm³ by 5 eV. The sphere's plasmon needs ε₁ near −3.5 and a small ε₂.", "From 1.45 eV to 1.87 eV, ε₁ is negative for one polarisation and positive for another. But to count as hyperbolic it has to be larger in size than ε₂ in both, and no such range is 0.05 eV wide. Within that stretch it comes nearest at 1.72 eV, where ε is 5.6 + 26i across c and −40 + 28i along c."]}, "run_times": {"this_property": ["r²SCAN single point with independent-particle optics (8 atoms, 490 k-points, 109 bands, k·p interpolation between the k-points): 62 s on 4 vCPUs (AMD EPYC)."]}}